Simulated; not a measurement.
{"formula": "TlIn2UI6", "space_group": "R3", "property": "magnetic ground state among collinear orders", "method": {"name": "r²SCAN+U (U = 1 eV on uranium)", "program": "dft", "known_error": "On oxides and halides of Ce and uranium we have tested it on only two measured magnets, which are too few to give its error."}, "notes": ["The moments are spins alone, and a site's is that within a sphere whose radius is about 0.4 of its atom's shortest bond.", "The values with spin–orbit coupling rest on a further run, with no atom moved and the spins started along c. All the others leave it out. A small change in an actinide's spin doesn't show that the coupling matters little.", "The moments on uranium are the spins alone, without the orbital moment, which opposes the spin and is usually as large or larger. The real moments on uranium, and their order, may be quite different, or they may vanish.", "In our tests on UO₂, CeO₂ and CeF₃, the gap in r²SCAN+U was about 1 to 3 eV too narrow (against the measured gaps in Chen and Kaltsoyannis, J. Phys. Chem. C 126, 11426, 2022; Lukens et al., Chemical Science, 2023; and Itoh et al., Journal of Luminescence, 2009).", "With spin–orbit coupling a gap in r²SCAN+U is usually too narrow, so it needn't be nearer the real one than the gap without."], "caution": "Some of these results are doubtful; see the notes after them.", "values": {"magnetic_order": "ferromagnetic", "kind_of_order_is_decided_in_this_method": false, "net_moment_μB_per_formula_unit": 3.0, "magnetisation_T": 0.072, "site_moments_μB": {"U": 2.86}, "with_spin_orbit": {"sizes_of_spin_moments_μB": {"U": 2.75}, "net_spin_moment_μB_per_formula_unit": 2.9}, "without_it_on_the_same_k_points": {"sizes_of_spin_moments_μB": {"U": 2.86}, "net_spin_moment_μB_per_formula_unit": 3.0}, "list_of_orders": [{"order": "parallel spins", "energy_meV_per_magnetic_atom": 0}, {"order": "spins opposed in 2/3 of the U–U pairs at 8.67 Å and 1/3 at 8.95 Å", "energy_meV_per_magnetic_atom": 0.1}, {"order": "spins opposed in none of the U–U pairs at 8.67 Å and all at 8.95 Å", "energy_meV_per_magnetic_atom": 0.1}, {"order": "spins opposed in 2/3 of the U–U pairs at 8.67 Å and 2/3 at 8.95 Å", "energy_meV_per_magnetic_atom": 0.1}]}, "structure": {"cell": {"a": 8.672, "c": 22.257}, "sites": [["Tl", "3a", 0, 0, 0], ["In", "3a", 0, 0, 0.1963], ["In", "3a", 0, 0, 0.7074], ["U", "3a", 0, 0, 0.5091], ["I", "9b", 0.0013, 0.2854, 0.5986], ["I", "9b", 0.0519, 0.7115, 0.1003]], "relaxed_in": "r²SCAN+U (U = 1 eV on uranium)", "starting_structure": "a calculated one from the Alexandria database"}, "ground_state": {"method": "r²SCAN+U", "program": "dft", "energy_above_hull_meV_per_atom": 38}, "notes_on_the_results": {"notes": ["By their coarse meshes of k-points, the list's energies can be several meV off.", "The magnetic order is undecided, since the lowest states are too close to rank with confidence. One of them has opposed spins and no net moment, and the values are for another. The spins lie 8.7 Å or more apart and hardly couple, so they would be paramagnetic at all but the lowest temperatures.", "This is the lowest state found from five collinear starts. The list's distances and energies, per U, are from rougher runs with fewer k-points, on the structure relaxed from parallel spins. With the full k-points, and relaxed only where that promised a gain, the best other state lies 0.1 meV per U higher. The gap depends on the order: in r²SCAN+U and on the same k-points, another state, with opposed spins and no net moment, has a gap that is 0.14 eV wider. The list leaves out the state without moments, which lies at +2706.", "The electrons with a U may settle in several states, and this is the lowest that a search found in this cell."]}}